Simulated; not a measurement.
{"material": "amorphous SiO₂/largely crystalline HfO₂ with an oxide layer of 75% Pa and 25% In", "family": "dipole layers between amorphous silica and largely crystalline hafnia", "design": {"dopant": "In", "codopant": "Pa", "share": 75}, "added_cations_1e14_per_cm2": {"In": 1.81, "Pa": 5.44}, "method": "Learned potentials made this structure. NEP89 quenched the two films, and PET-MAD relaxed them, and then, with every mass set to 25 u, melted the middle of the stack at 5000 K, held it at 3200 K for 4.5 ps, cooled it to 1400 K in 9 ps and then to 100 K, and relaxed it. r²SCAN at 500 eV (PAW, Γ point, dipole correction) then relaxed it for up to 12 steps, towards 0.12 eV/Å. Atoms tagged 0 stayed where the potentials put them, and those tagged 2 moved as one body. The undoped stacks' and crystalline oxides' values were calculated beforehand in the DFT code, with the same PAW files. A threshold shift is the vacuum step of a blank, which is the same stack with a layer of HfO₂, less this stack's.", "check_against_measurements": "This method missed its check: for six elements, differences between mean shifts were 0.32 V off, where 0.25 was allowed and predicting no change gives 0.44. That supports a large change's direction, and not its size. The other quantities are unchecked. No measured shift was compared for In. No measured shift was compared for Pa.", "limits": "There is no silicon channel, gate metal or fixed charge, and the layer was put at the interface by hand. The potentials have no explicit long-range electrostatics. PET-MAD's energies favour large dipoles more than r²SCAN's do, so it probably exaggerates differences between layers. The slab's free faces can set its gap. The melt's height is fixed by an assumed volume for each oxide, which the added thickness mostly repeats.", "note": "This is one small glass. Its step scatters from glass to glass by 0.6 to 1.2 V, depending on the layer, so only the mean of many is a prediction. A state's shares are as the DFT code divides it among the atoms, and another division would give other shares.", "zero_of_the_shifts": "The blank only adds HfO₂ to HfO₂, which should shift nothing, yet its vacuum step lies 0.26 ± 0.05 V from that of the stack with no layer, for an unknown cause. So the zero of these shifts is unsure by about that much, and those from the blank were mostly more negative than the measured ones. This layer's mean shift is negative from the blank and positive from the stack with no layer, so the calculation doesn't show which way it moves a threshold.", "threshold_shift_of_all_cells_V": {"mean": -0.176, "standard_error": 0.06, "cells": 127, "mean_from_the_stack_with_no_layer": 0.085}, "r2SCAN": {"vacuum_step_hafnia_less_silica_eV": -2.045, "slab_gap_eV": 2.628, "highest_filled_state_shares": {"O": 0.95, "Si": 0.03, "Hf": 0.0, "In": 0.02, "Pa": 0.0}, "lowest_empty_state_shares": {"O": 0.11, "Si": 0.0, "Hf": 0.01, "In": 0.0, "Pa": 0.88}, "threshold_shift_V": 1.038, "largest_force_left_eV_per_angstrom": 0.073, "dopants": {"In": {"effective_coordination_number": 3.97, "oxygen_bond_angstrom": 2.047, "share_of_its_oxygens_on_Si": 0.67, "share_of_its_oxygens_on_Hf": 0.22}, "Pa": {"effective_coordination_number": 4.68, "oxygen_bond_angstrom": 2.133, "share_of_its_oxygens_on_Si": 0.23, "share_of_its_oxygens_on_Hf": 0.69}}, "Si_O_Si_bridges": 39, "oxygens_on_one_Si": 18, "O_O_bonds": 0}, "structure_from_the_learned_potentials": {"cell_angstrom": [10.5, 10.5, 30.0], "elements": "O Si O Si O O O O O O Si O Si O O O O Si O Si O O O Si O O Si O O O O Si Si Si O O Si O Si O O O O O O O Si Si Si O Si O Si Si O Si O O O O Si O Si Si O O O O O O Si O O Hf O O Hf Hf Hf Hf O Hf O O Hf O Hf Hf Hf Hf O Hf O O O Hf O O Hf Hf O O O O O O O O O O O Hf Hf O O O O O Hf O Hf Hf O Hf Hf O O O Hf O O O O O O O Hf O O O O O O O O In O O O O O O O O Pa O Pa O O Pa O Pa Pa Pa O O O O O In", "tags": "01110011101001001010010001100110000011100011000111010000011110111111101121121222211212222111122112211222212212121121222121121112222112111112121111111111111111111111111111", "positions_angstrom": [[3.092, 1.121, 7.761], [9.162, 7.05, 11.883], [5.497, 5.722, 9.5], [1.861, 7.23, 14.203], [2.183, 6.984, 5.97], [3.866, 6.94, 8.01], [1.652, 2.425, 9.418], [10.372, 7.115, 10.767], [4.997, 0.087, 10.911], [9.058, 6.115, 8.679], [8.732, 9.824, 13.118], [5.565, 9.463, 7.602], [1.804, 0.98, 8.726], [0.486, 4.737, 9.83], [3.583, 2.873, 5.947], [0.832, 9.074, 6.608], [7.272, 1.405, 10.201], [8.568, 6.41, 7.168], [2.322, 10.451, 9.862], [7.041, 9.083, 8.164], [3.903, 4.361, 8.244], [7.817, 7.342, 11.1], [1.005, 6.893, 8.281], [4.42, 4.039, 6.73], [9.868, 6.897, 6.279], [8.535, 10.348, 14.681], [6.65, 0.008, 10.787], [9.535, 0.22, 5.6], [8.294, 2.97, 8.229], [2.798, 10.071, 12.383], [3.574, 8.361, 10.61], [8.001, 0.454, 6.133], [0.483, 0.132, 6.335], [3.167, 1.306, 6.156], [6.786, 10.088, 5.395], [8.024, 4.979, 6.546], [0.704, 3.244, 10.407], [9.125, 5.498, 12.451], [8.002, 4.296, 12.47], [7.524, 7.674, 7.41], [7.779, 2.079, 5.954], [0.487, 0.898, 7.782], [6.958, 9.284, 9.753], [8.365, 3.008, 13.331], [7.997, 10.326, 7.662], [5.934, 3.531, 6.936], [3.774, 6.914, 6.366], [8.228, 2.692, 9.875], [3.472, 9.946, 10.915], [6.87, 8.829, 16.859], [7.532, 3.424, 6.878], [6.569, 4.991, 12.953], [3.947, 5.738, 9.117], [5.308, 9.598, 6.005], [4.627, 8.132, 5.654], [0.841, 7.464, 6.757], [4.285, 0.281, 5.588], [7.317, 1.232, 17.106], [7.407, 10.17, 12.205], [4.586, 9.437, 15.539], [2.302, 3.266, 13.246], [4.343, 5.45, 5.902], [0.014, 6.222, 9.409], [3.22, 7.065, 11.502], [7.686, 3.93, 10.858], [6.036, 1.888, 14.705], [1.472, 3.181, 11.832], [2.968, 5.89, 10.393], [10.17, 8.188, 20.172], [1.712, 0.873, 5.523], [5.409, 8.262, 16.235], [1.086, 3.205, 14.324], [3.69, 3.143, 22.598], [6.355, 8.493, 19.017], [2.38, 6.494, 18.816], [8.89, 8.39, 24.553], [8.936, 6.706, 20.542], [10.187, 3.138, 24.181], [2.276, 8.391, 23.08], [4.939, 3.139, 24.183], [6.41, 10.139, 22.791], [4.742, 5.708, 14.087], [2.591, 10.476, 18.778], [8.939, 6.638, 22.595], [6.75, 4.711, 19.185], [8.89, 1.392, 24.553], [10.187, 6.638, 24.181], [10.188, 10.138, 24.182], [7.524, 1.389, 23.077], [0.181, 4.522, 15.528], [2.55, 8.48, 20.988], [3.803, 10.144, 20.406], [7.56, 5.042, 20.985], [8.939, 10.138, 22.596], [3.641, 8.392, 24.556], [3.546, 6.746, 20.459], [4.956, 8.251, 20.413], [3.64, 4.896, 24.557], [2.274, 4.892, 23.081], [9.413, 2.789, 20.479], [3.065, 1.831, 13.566], [0.831, 4.889, 24.603], [3.64, 1.392, 24.556], [8.89, 4.89, 24.554], [1.162, 6.641, 22.792], [5.142, 1.363, 20.709], [8.941, 3.139, 22.595], [6.084, 8.388, 24.601], [4.995, 7.589, 17.676], [6.412, 3.138, 22.792], [7.858, 1.273, 20.923], [4.938, 10.138, 24.182], [3.897, 2.962, 20.558], [7.667, 8.374, 20.95], [6.083, 1.389, 24.604], [2.792, 3.258, 18.894], [1.161, 3.139, 22.794], [1.162, 10.141, 22.793], [7.525, 4.889, 23.078], [10.295, 0.213, 17.477], [2.274, 1.39, 23.081], [8.544, 10.076, 16.72], [10.384, 1.047, 20.363], [7.524, 8.39, 23.078], [9.26, 9.929, 20.507], [4.897, 5.334, 19.667], [9.586, 2.753, 16.082], [3.69, 10.14, 22.598], [4.938, 6.638, 24.181], [6.411, 6.638, 22.791], [3.69, 6.642, 22.597], [5.432, 3.04, 18.855], [2.039, 7.17, 12.565], [0.832, 8.389, 24.605], [8.689, 5.015, 15.109], [5.354, 10.245, 18.89], [6.646, 1.319, 19.208], [6.969, 4.774, 17.154], [7.972, 3.05, 19.15], [0.832, 1.388, 24.605], [0.199, 3.012, 18.802], [6.083, 4.888, 24.603], [7.658, 6.692, 18.86], [3.773, 2.106, 16.812], [4.616, 6.778, 12.312], [4.276, 0.916, 15.174], [0.728, 6.192, 14.652], [2.572, 4.872, 20.974], [3.337, 4.479, 13.314], [1.997, 0.608, 15.757], [10.075, 0.107, 12.61], [10.018, 5.504, 17.377], [2.643, 1.444, 20.973], [3.288, 6.817, 14.877], [7.686, 2.715, 15.424], [10.085, 4.95, 20.468], [1.492, 1.322, 17.804], [7.99, 9.978, 18.91], [9.177, 8.222, 13.05], [1.339, 0.228, 13.782], [1.388, 8.762, 14.495], [8.139, 6.499, 16.474], [4.034, 4.085, 17.249], [1.073, 4.941, 18.866], [9.751, 2.49, 10.407], [4.998, 4.296, 15.519], [1.893, 4.376, 16.767], [9.274, 8.145, 16.434], [5.982, 7.042, 15.254], [6.288, 6.15, 11.193]]}, "structure_after_r2SCAN": {"cell_angstrom": [10.5, 10.5, 30.0], "elements": "O Si O Si O O O O O O Si O Si O O O O Si O Si O O O Si O O Si O O O O Si Si Si O O Si O Si O O O O O O O Si Si Si O Si O Si Si O Si O O O O Si O Si Si O O O O O O Si O O Hf O O Hf Hf Hf Hf O Hf O O Hf O Hf Hf Hf Hf O Hf O O O Hf O O Hf Hf O O O O O O O O O O O Hf Hf O O O O O Hf O Hf Hf O Hf Hf O O O Hf O O O O O O O Hf O O O O O O O O In O O O O O O O O Pa O Pa O O Pa O Pa Pa Pa O O O O O In", "tags": "01110011101001001010010001100110000011100011000111010000011110111111101121121222211212222111122112211222212212121121222121121112222112111112121111111111111111111111111111", "positions_angstrom": [[3.092, 1.121, 7.761], [9.187, 7.058, 11.859], [5.498, 5.712, 9.496], [1.895, 7.215, 14.191], [2.183, 6.984, 5.97], [3.866, 6.94, 8.01], [1.654, 2.447, 9.369], [10.395, 7.133, 10.751], [5.006, 0.101, 10.905], [9.058, 6.115, 8.679], [8.725, 9.814, 13.104], [5.565, 9.463, 7.602], [1.804, 0.98, 8.726], [0.49, 4.747, 9.844], [3.583, 2.873, 5.947], [0.832, 9.074, 6.608], [7.283, 1.411, 10.204], [8.568, 6.41, 7.168], [2.319, 10.48, 9.888], [7.041, 9.083, 8.164], [3.903, 4.361, 8.244], [7.843, 7.37, 11.089], [1.005, 6.893, 8.281], [4.42, 4.039, 6.73], [9.868, 6.897, 6.279], [8.497, 10.274, 14.671], [6.657, 0.015, 10.773], [9.535, 0.22, 5.6], [8.294, 2.97, 8.229], [2.827, 10.069, 12.382], [3.568, 8.372, 10.598], [8.001, 0.454, 6.133], [0.483, 0.132, 6.335], [3.167, 1.306, 6.156], [6.786, 10.088, 5.395], [8.024, 4.979, 6.546], [0.712, 3.242, 10.374], [9.141, 5.508, 12.434], [8.014, 4.307, 12.455], [7.524, 7.674, 7.41], [7.779, 2.079, 5.954], [0.487, 0.898, 7.782], [6.952, 9.285, 9.751], [8.34, 3.045, 13.371], [7.997, 10.326, 7.662], [5.934, 3.531, 6.936], [3.774, 6.914, 6.366], [8.241, 2.691, 9.866], [3.49, 9.955, 10.901], [6.871, 8.77, 16.832], [7.532, 3.424, 6.878], [6.58, 5.007, 12.937], [3.947, 5.738, 9.117], [5.308, 9.598, 6.005], [4.627, 8.132, 5.654], [0.841, 7.464, 6.757], [4.285, 0.281, 5.588], [7.32, 1.22, 17.067], [7.415, 10.158, 12.188], [4.647, 9.444, 15.482], [2.35, 3.266, 13.176], [4.343, 5.45, 5.902], [0.015, 6.223, 9.4], [3.237, 7.07, 11.488], [7.709, 3.931, 10.852], [6.06, 1.875, 14.689], [1.509, 3.135, 11.784], [2.972, 5.894, 10.393], [10.107, 8.123, 20.112], [1.712, 0.873, 5.523], [5.411, 8.224, 16.172], [1.138, 3.282, 14.25], [3.628, 3.081, 22.538], [6.326, 8.438, 18.967], [2.445, 6.361, 18.701], [8.828, 8.328, 24.492], [8.874, 6.649, 20.496], [10.125, 3.077, 24.121], [2.214, 8.329, 23.02], [4.877, 3.077, 24.122], [6.349, 10.077, 22.73], [4.781, 5.687, 14.027], [2.588, 10.418, 18.721], [8.877, 6.576, 22.535], [6.717, 4.643, 19.126], [8.828, 1.33, 24.492], [10.125, 6.576, 24.12], [10.126, 10.076, 24.121], [7.462, 1.327, 23.017], [0.182, 4.496, 15.484], [2.503, 8.407, 20.911], [3.766, 10.066, 20.349], [7.5, 4.989, 20.931], [8.877, 10.076, 22.535], [3.579, 8.33, 24.496], [3.515, 6.674, 20.392], [4.913, 8.173, 20.34], [3.579, 4.834, 24.497], [2.213, 4.83, 23.021], [9.379, 2.733, 20.426], [3.075, 1.822, 13.557], [0.769, 4.827, 24.543], [3.579, 1.33, 24.495], [8.829, 4.829, 24.493], [1.1, 6.579, 22.732], [5.1, 1.314, 20.648], [8.879, 3.077, 22.534], [6.022, 8.326, 24.541], [4.984, 7.533, 17.6], [6.35, 3.077, 22.732], [7.824, 1.207, 20.862], [4.876, 10.076, 24.122], [3.848, 2.887, 20.504], [7.609, 8.313, 20.887], [6.021, 1.327, 24.543], [2.742, 3.228, 18.839], [1.1, 3.077, 22.733], [1.1, 10.079, 22.732], [7.463, 4.827, 23.017], [10.274, 0.174, 17.468], [2.212, 1.328, 23.021], [8.52, 10.034, 16.678], [10.347, 0.978, 20.283], [7.462, 8.328, 23.018], [9.214, 9.874, 20.455], [4.854, 5.243, 19.615], [9.585, 2.713, 15.998], [3.628, 10.078, 22.537], [4.876, 6.576, 24.121], [6.349, 6.577, 22.73], [3.628, 6.58, 22.537], [5.399, 2.983, 18.782], [2.055, 7.134, 12.557], [0.771, 8.328, 24.545], [8.685, 5.044, 15.107], [5.332, 10.181, 18.858], [6.616, 1.263, 19.141], [6.944, 4.7, 17.098], [7.939, 2.995, 19.114], [0.771, 1.326, 24.545], [0.184, 2.954, 18.782], [6.021, 4.826, 24.543], [7.617, 6.624, 18.801], [3.73, 2.11, 16.773], [4.643, 6.809, 12.291], [4.3, 0.936, 15.156], [0.754, 6.201, 14.674], [2.477, 4.831, 20.902], [3.415, 4.453, 13.201], [1.919, 0.635, 15.73], [10.068, 0.147, 12.668], [9.985, 5.49, 17.352], [2.589, 1.39, 20.904], [3.326, 6.784, 14.849], [7.635, 2.808, 15.457], [10.024, 4.899, 20.402], [1.439, 1.264, 17.799], [7.954, 9.927, 18.855], [9.214, 8.232, 13.022], [1.378, 0.217, 13.745], [1.461, 8.767, 14.46], [8.13, 6.493, 16.475], [4.0, 4.081, 17.239], [1.024, 4.905, 18.831], [9.764, 2.482, 10.4], [4.941, 4.282, 15.499], [1.833, 4.297, 16.771], [9.283, 8.124, 16.468], [6.019, 7.022, 15.198], [6.318, 6.179, 11.156]]}, "run_times": ["melt and quench of 2 cells with the learned potential PET-MAD, 64 runs (170 atoms): 4,447 to 6,312 s each on 4 vCPUs (AMD EPYC).", "r²SCAN relaxation, 128 runs (170 atoms): 335 to 3,341 s each on 16 vCPUs (AMD EPYC, Intel Xeon).", "HSE06 single point, 4 runs (170 atoms): 583 to 734 s each on 16 vCPUs (AMD EPYC)."]}